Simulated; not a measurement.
{"formula": "CsHoS2", "space_group": "R-3m", "property": "Seebeck coefficient against doping and temperature", "of": {"carriers": "holes"}, "method": {"name": "Boltzmann equation at a constant relaxation time, on HSE06's bands without spin–orbit coupling, as our own script fitted them to its levels and r²SCAN's", "program": "Our DFT code and BoltzTraP2 26.3.1", "known_error": "In our only tests with gaps over 1 eV in r²SCAN, on three oxides and TiCoSb, whose gaps reach 2.2 eV, it fell short of all 14 measured coefficients, typically by a third. Those tests were with spin–orbit coupling. Our checks add no k-points between the lines that a note describes, so a value can occasionally be off by several times what they show, above all where many bands cross near an edge, as in a supercell."}, "notes": ["Each mass is that of one parabolic band with as many holes and the same conductivity or Seebeck coefficient.", "The values without an axis are for grains of all orientations side by side.", "While one sign of carrier conducts, the coefficient depends on how the relaxation time changes with energy, and not on its length. The second set of values has scattering in proportion to the density of states, which in doped crystals missed measurements by more, nearly always falling short, and sometimes had the wrong sign.", "Doping only moves the Fermi level in the static crystal's bands, which is crude at 10²¹ per cm³. Phonon drag and polarons are left out, and whether the crystal can be so doped or so heated isn't calculated.", "The remaining notes are on the crystal's structure and ground state.", "Ho is calculated as trivalent, with its 4f electrons held in the core, so their moment and levels are left out. Its PAW file is pslibrary's, regenerated with an added f projector that was set by agreement with VASP.", "The gap in r²SCAN+rVV10 is usually too narrow, but the 4f levels that are left out, above all Pr's and Tb's, can really lie inside a wide gap, and make the real one narrower still."], "caution": "Some of these results are doubtful; see the notes after them.", "values": {"net_doping_per_cm3": [1e+18, 1e+19, 1e+20, 1e+21], "seebeck_coefficient_microvolt_per_K": {"300 K": [568, 372, 186, 69], "600 K": [678, 480, 288, 133], "900 K": [749, 551, 355, 180]}, "seebeck_coefficient_with_scattering_by_density_of_states_microvolt_per_K": {"300 K": [507, 311, 129, 7], "600 K": [602, 404, 211, 56], "900 K": [666, 468, 273, 105]}, "seebeck_coefficient_by_axis_microvolt_per_K": {"a": {"300 K": [570, 373, 187, 61], "600 K": [673, 475, 282, 125], "900 K": [742, 544, 348, 174]}, "c": {"300 K": [550, 354, 176, 157], "600 K": [742, 545, 358, 202], "900 K": [810, 612, 415, 222]}}, "conductivity_over_relaxation_time_1e18_per_ohm_m_s": {"300 K": [0.033, 0.32, 3.1, 22], "600 K": [0.026, 0.26, 2.5, 20], "900 K": [0.021, 0.21, 2.1, 18]}, "conductivity_over_relaxation_time_by_axis_1e18_per_ohm_m_s": {"a": {"300 K": [0.046, 0.46, 4.4, 30], "600 K": [0.036, 0.36, 3.5, 27], "900 K": [0.029, 0.29, 2.8, 24]}, "c": {"300 K": [0.006, 0.059, 0.52, 5.4], "600 K": [0.0056, 0.056, 0.56, 6.8], "900 K": [0.0064, 0.064, 0.65, 7.1]}}, "fermi_level_below_the_valence_band_top_eV": {"300 K": [-0.11, -0.05, 0.03, 0.16], "600 K": [-0.28, -0.16, -0.03, 0.13], "900 K": [-0.48, -0.3, -0.12, 0.09]}, "conductivity_mass_in_electron_masses": {"300 K": [0.86, 0.87, 0.91, 1.3], "600 K": [1.1, 1.1, 1.1, 1.4], "900 K": [1.3, 1.3, 1.3, 1.5]}, "seebeck_mass_in_electron_masses": {"300 K": [1.8, 1.8, 1.8, 2.3], "600 K": [2.1, 2.1, 2.1, 2.6], "900 K": [2.4, 2.4, 2.4, 2.7]}, "highest_power_factor_over_relaxation_time_1e10_W_per_m_K2_s": {"300 K": 11, "600 K": 36, "900 K": 60}, "doping_at_that_power_factor_per_cm3": {"300 K": 2e+20, "600 K": 1e+21, "900 K": 1e+21}, "seebeck_coefficient_at_that_power_factor_microvolt_per_K": {"300 K": 141, "600 K": 133, "900 K": 180}, "gap_of_these_bands_eV": 2.99}, "structure": {"cell": {"a": 4.032, "c": 24.042}, "sites": [["Cs", "3a", 0, 0, 0], ["Ho", "3b", 0, 0, 0.5], ["S", "6c", 0, 0, 0.2274]], "relaxed_in": "r²SCAN+rVV10", "starting_structure": "a calculated one from the Materials Project"}, "ground_state": {"method": "r²SCAN+rVV10", "program": "our DFT code", "energy_above_hull_meV_per_atom": 0, "magnetic_order_without_4f_moments": "none"}, "notes_on_the_results": {"notes": ["The bands are r²SCAN's, corrected by a fit to HSE06's own levels at 56 k-points. Near the edges the fit misses a point that is left out of it by about 1 meV, on average.", "The bands have a gap of 2.99 eV, against a gap of 2.45 eV in r²SCAN. The 4f electrons of Ho are held in the core. That leaves out their moments, which would scatter the carriers, and their levels, which may lie in the gap and trap them.", "Within 0.3 eV of their top, the valence bands have maxima at Γ (one valley, shared by 2 bands) and at Γ (one valley, 0.14 eV lower).", "These bands leave out spin–orbit coupling, which our DFT code can't give with the PAW files that we made to hold 4f in the core. It would change the coefficient wherever it splits or moves a band's edge, and may well split the holes', which several bands share. In VASP's r²SCAN, the bands have a gap of 2.41 eV with it, and a gap of 2.47 eV without.", "The sums count the calculated bands' states within 1.2 eV of the band edges, with BoltzTraP2's limit on the Fermi function's argument (fd._FD_XMAX) set to 60. For the second set, our script finds the mean squared velocity at each energy in bins of 0.005 meV, on up to eight randomly shifted k-meshes.", "BoltzTraP2 interpolated the bands from 1,266 k-points that symmetry leaves distinct, and misses further points near the edges by about 1 meV. The crystal's lattice planes lie up to 8.0 Å apart, so each k-point near a band edge was put on a line of 16 across the zone, at right angles to those planes. As a check, the sums were repeated with lines of half as many, and with a Fourier series that is smoother from one line to the next, each time with other random shifts. That changes the given tables of Seebeck coefficients and conductivities by 5% or less, with a coefficient's size taken as at least 86 μV/K and at most 500.", "The highest power factor is sought among the dopings of 10¹⁷ to 10²¹ per cm³ that give the coefficient the carriers' own sign, and leave the Fermi level within 0.5 eV of the gap. At 600 and 900 K it is still rising at one of those limits."]}, "run_times": {"this_property": ["Our DFT code, r²SCAN single point, 2 runs (4 atoms): 7 s (100 k-points) and 10 s (392 k-points) on 4 vCPUs (Intel Xeon).", "Our DFT code, r²SCAN single point with band energies, 6 runs (4 atoms, 100 k-points): from 3 s (bands at 8 k-points) to 11 s (bands at 132 k-points) on 4 vCPUs, summing to 38 s.", "Gaussian-process model of a hybrid's correction to the bands, 3 runs: 1 to 2 s each on 4 vCPUs (Intel Xeon), summing to 4 s.", "Our DFT code, HSE06 single point with band energies, 2 runs (4 atoms, 49 k-points, light settings): 65 s (bands at 20 k-points) and 77 s (bands at 28 k-points) on 16 vCPUs (AMD EPYC).", "Our DFT code, r²SCAN single point with band energies, 5 runs (4 atoms, 100 k-points, bands at 201 k-points): 22 to 24 s each on 16 vCPUs (Intel Xeon), summing to 1.9 min.", "BoltzTraP2, band interpolation and Boltzmann transport, 3 runs (4 atoms, 4 bands): from 16 s (642 irreducible k-points) to 23 s (1,266 irreducible k-points) on 4 vCPUs (AMD EPYC), summing to 57 s.", "BoltzTraP2, band interpolation and search for valleys (4 atoms, 4 bands, 267 irreducible k-points): 5 s on 4 vCPUs (AMD EPYC).", "Together these used 77 vCPU-minutes."]}}